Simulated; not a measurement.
{"formula": "LuTaO4", "space_group": "P2/c", "property": "point defect", "of": {"defect": "Ti on Ta's site"}, "method": {"name": "r²SCAN supercell at one k-point, searched from several starting structures in PBEsol, relaxed in VASP, given its energies by single points in our DFT code, corrected for its size, and set against HSE06's band edges", "program": "VASP 6.6.1 for the supercells' structures, with our DFT code for their energies, our DFT code for the band edges and the permittivity, and pydefect 0.10.1 for the correction", "known_error": "Twenty-four acceptors' levels were 0.26 eV from measured ones on average, and mostly too deep, and localised holes were up to 0.8 eV too deep; formation energies were 0.5 eV off for Schottky and Frenkel pairs, nearly all in halides, and a like calculation of neutral oxygen vacancies was 0.8 eV off. All those tests but the oxygen vacancies' had VASP's energies for the supercells, and not our DFT code's. The cells weren't relaxed again in our DFT code, which would usually change the energies only slightly. A capture's relaxation and emission peak are more sensitive to that."}, "notes": ["Charges from +3 to −2 were calculated, in a supercell of 96 atoms whose images lie 10.9 Å apart. There, at one mean-value k-point, away from Γ, VASP relaxed 15 defect structures with PBEsol, and then, with r²SCAN, the best at each charge that the defect held. A relaxation stops, often at its first step in the second functional, once it is predicted to gain under 4 meV more in the first or 8 meV in the second, and that gain is counted. One that runs out of steps may have up to 50 meV left. The size correction (after Kumagai and Oba) uses a static permittivity of 14 to 26 by axis.", "Where Ti has a partly filled d or f shell, its levels are less sure, since r²SCAN misplaces such a shell.", "The remaining notes are on the crystal's structure and ground state.", "In a wide-gap oxide of Ti, V, Nb, Ta, Mo or W, the gap in r²SCAN is typically 0 to 15% below the measured edge of absorption, by our tests.", "With spin–orbit coupling a gap in r²SCAN is usually too narrow, so it needn't be nearer the real one than the gap without."], "caution": "Some of these results are doubtful; see the notes after them.", "values": {"host_band_gap_eV": 5.75, "stable_charges": [1, 0, -1, -2], "transition_levels": [{"charges": "+1/0", "above_valence_band_eV": null, "below_conduction_band_eV": null}, {"charges": "0/-1", "above_valence_band_eV": 1.17, "below_conduction_band_eV": 4.59, "kind": "hole localised at the defect"}, {"charges": "-1/-2", "above_valence_band_eV": 5.31, "below_conduction_band_eV": 0.45}], "formation_energy_with_fermi_level_at_valence_band_top_eV": {"+1": null, "0": 1.55, "-1": 2.71, "-2": 8.02}, "formation_energy_with_fermi_level_in_mid_gap_eV": -0.16, "growth_for_these_energies": {"favours_the_defect": "most", "chemical_potentials_from_elements_at_0_K_eV": {"Ti": -7.81, "Ta": -8.52}, "in_equilibrium_with": ["O₂ gas at 1000 K and 1 bar", "solid Lu₂Ti₂O₇ (structure by analogy)"]}, "unpaired_electrons": {"+1": null, "0": 1, "-1": 0, "-2": 1}, "capture_of_a_carrier": {"charge_before": 0, "captures": "electron", "zero_phonon_line_eV": 4.59, "relaxation_energy_eV": 1.17, "mean_phonon_energy_meV": 54, "huang_rhys_factor": 21.5, "classical_barrier_to_nonradiative_capture_eV": 2.51, "emission_peak_if_radiative_eV": 3.42, "emission_width_at_300_K_eV": 0.67}}, "structure": {"cell": {"a": 5.054, "b": 5.426, "c": 5.232, "beta": 96.04}, "sites": [["Lu", "2e", 0, 0.231, 0.25], ["Ta", "2f", 0.5, 0.6968, 0.25], ["O", "4g", 0.2476, 0.0832, 0.595], ["O", "4g", 0.2669, 0.4328, -0.001]], "relaxed_in": "r²SCAN", "starting_structure": "a calculated one from the Materials Project"}, "ground_state": {"method": "r²SCAN", "program": "our DFT code", "energy_above_hull_meV_per_atom": 0, "magnetic_order": "none"}, "notes_on_the_results": {"notes": ["Aligned by the mean electrostatic potential, HSE06's valence-band top lies 0.74 eV below r²SCAN's, and its conduction-band bottom 0.40 eV above r²SCAN's, whose gap is 4.61 eV with the supercell's settings. These values leave out spin–orbit coupling, which narrows the ground state's gap by 0.10 eV. Unless it is said below, a deep level stays put while those edges move, so its depth changes by that edge's shift.", "The formation energies and levels are from single points in our DFT code with r²SCAN, at the same k-point, on the structures that VASP relaxed: the perfect cell's and the defect's at charges of +1, 0, −1 and −2, and also as the trapped hole distorts it. The elements' energies are our DFT code's too, as the chemical potentials are. The structures, the spins, the orbitals that decide which states count and the relaxation that follows a capture are VASP's. So are r²SCAN's own gap and band edges above, and the energy by which the perfect crystal traps a carrier, which therefore compares only roughly with the energies here.", "The level (+1/0) isn't settled, since if the localised hole comes out too deep, it comes out too near the valence band. At the level (0/−1) the hole is localised on a single O (one with 2 Lu and 1 Ti neighbours). Its energy is taken from the orbital that it empties, in the distorted cell with that orbital filled, since r²SCAN would spread it out, and moves with the valence-band top from r²SCAN to HSE06.", "At a charge of −1, it has 6 O at 1.82 to 2.26 Å, where Ta had 6 O at 1.87 to 2.20 Å. At a charge of −2, with one unpaired electron and 90% of the atoms' spin on one Ti, it has 6 O at 1.93 to 2.29 Å, where Ta had 6 O at 1.87 to 2.20 Å. At a charge of +1, it has 6 O at 1.90 to 2.00 Å, where Ta had 6 O at 1.87 to 2.20 Å, and lies 0.3 Å off the site, and 2 O atoms have moved 0.7 to 0.8 Å off their sites. At a charge of 0 the defect has the localised hole. 72% of its orbital is on one O. The O's bond to Ti, of 1.82 Å, lengthens by 0.20 Å, and its 2 bonds to Lu, of 2.21 to 2.28 Å, lengthen by between 0.07 and 0.09 Å.", "At a charge of 0 the defect can capture an electron from the conduction-band bottom, which frees 4.59 eV. The atoms then move, by 2.8 amu^½ Å in mass-weighted distance, and give 1.17 eV to phonons, so the emission peaks at 3.42 eV. Of that relaxation, 0.31 eV is the correction for the cell's size, mostly for the ions' polarisation beyond it. The motion and its forces are only those within the cell. By the forces that set off that motion, the phonons' mean energy is 54 meV, and so the Huang–Rhys factor is 22. That makes the band 0.59 eV wide at half its height in the cold, and 0.67 eV at 300 K. The two states' parabolas cross 2.5 eV up, which is the classical barrier to capture without light. Any error in HSE06's gap passes into these energies. Stiff modes rule the phonons' mean energy, so the Huang–Rhys factor is a lower bound. The electron is taken from its band's edge, though by this method it first traps itself in this crystal, by 0.53 eV, which would lower the zero-phonon line by as much. In our tests in GaN, this method's emission peaks were 0.15 to 0.9 eV too low.", "By this method a hole also traps itself in the perfect crystal, by 0.47 eV, so no more than the rest of its depth binds it to the defect.", "O₂ is taken as no richer than at 1000 K and 1 bar, and all else is at 0 K. With the Fermi level less than 3.04 eV below the conduction-band bottom its energy is below zero, so it would form until it had pushed the Fermi level back.", "By this method, the last electron at a charge of −2 is bound hardly more deeply, if at all, than one that traps itself in the perfect crystal, which gains 0.53 eV with its self-interaction avoided. So it may belong or pass to the host, and that charge may not be stable. The charge 0 is stable by only 0.21 eV, which is within this method's error, so it may not be stable at all. This Ti has no valence electron left to give once the defect's charge is −1, so at +1 the further holes are on the host's atoms, some of which may have formed a new bond. Only the nearest neighbours are listed, so longer bonds may be left out. In such a compound of Ta, HSE06's gap may be too wide as well as too narrow, and the levels' depths err with it. The edges' error also passes into the formation energies of charged states, and of those with a shallow or localised carrier.", "With two or more holes, this defect may have a lower structure than the search found, since two O atoms can then bond, and not every pair was tried. So the values that this is likeliest to change aren't given, and the others are for the structures that were found."]}, "run_times": {"this_property": ["Our DFT code, r²SCAN single point, 7 runs: from 11 s (12 atoms, 72 k-points) to 3.7 min (96 atoms, 1 k-point, spin-polarised, charged cell) on 4 vCPUs (Intel Xeon), summing to 14 min.", "Our DFT code, HSE06 single point with band energies (12 atoms, 40 k-points, bands at 5 k-points): 46 s on 16 vCPUs (AMD EPYC).", "Our DFT code, r²SCAN single point with band energies, 2 runs (12 atoms, 126 k-points): 14 s (bands at 4 k-points) and 27 s (bands at 18 k-points) on 4 vCPUs (Intel Xeon).", "Our DFT code, r²SCAN DFPT Γ-point phonons, permittivity and Born charges with their ground state (12 atoms, 72 k-points, further k-points of its own for the field's response): 4 s on one H100 GPU.", "pydefect, finite-size charge corrections, 24 runs: 2 to 5 s each on 4 vCPUs, summing to 68 s.", "Its runs, timed or not, include those on the perfect crystal, and any on an element, but not those behind its hull of competing phases."]}}